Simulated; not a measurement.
{"compound": "Al(acac)3", "formula": "C15H21AlO6", "g_per_mol": 324.3, "ligands_with_charges_guessed_from_their_bond_lengths": {"acac": "CC(=O)C=C(C)[O-], bound by 2 O"}, "crystal": "The start is a measured structure (at 150 K, Chrzanowski et al., 2007, doi:10.1107/S0108270107005707; COD 2015833). As it's used here, it's in P2_1/c and is made of molecules, with 4 C15H21AlO6 in a primitive cell.", "method": "Plane-wave PAW DFT in VASP 6.6.1, at 520 eV, without spin–orbit coupling. rev-vdW-DF2 relaxed the crystal, with its cell and in its starting symmetry unless a mode at Γ proved clearly unstable, and the free molecule. r²SCAN-D4, r²SCAN+rVV10 and, in all but the dearest crystals, PBE0-D4 are single points on those structures. The compound is taken to stay this crystal and to evaporate whole: melting, other crystal forms, the loss of a ligand and decomposition weren't calculated, so a value doesn't show that it can be sublimed. Each molecule is in a cube that keeps it over 9 Å from its images, with a dipole correction. The crystal's k-mesh is 2×2×1 for its energies, in a primitive cell of 7.4×13.6×16.0 Å, and repeats over at least 10.5 Å for its relaxation. PBE0's exact exchange is cut off at 7 Å in both phases. No larger or smaller molecule was tried in the vapour. Every method shares rev-vdW-DF2's harmonic vibrations. The crystal has no thermal expansion or disorder, which overstates the entropy of sublimation and the pressure. The gas is ideal, with one conformer and any mirror image. Above its melting point the real pressure is the liquid's, which is lower. The vibrations come from finite differences, of 0.007 Å in the gas and 0.015 Å in the crystal, in a cell of 344 atoms at one k-point, with Phonopy and no dipole–dipole correction. Imaginary modes count as real, and none as under 8 cm⁻¹. By our own approximation, each group that can turn has a weak further spring, so that its entropy tends to a free rotor's and doesn't grow without limit.", "known_errors": ["In a check against measurements, rev-vdW-DF2 met our marks for enthalpies and temperatures, but missed our mark for changes between like compounds. They're mostly halides, carbonyls, cyclopentadienyls and β-diketonates, with no amide or alkoxide. Some vibrations, single points and gases' shapes were redone after its first scores.", "On 69 measured crystals the enthalpy's mean error was 13% in rev-vdW-DF2, 13% in r²SCAN-D4, 19% in r²SCAN+rVV10 and 11% in PBE0-D4, with biases of +8%, +3%, +17% and +3%. Part of that is the measurements', as two of one compound differ by 13% on average, in the 39 that have several. In rev-vdW-DF2 the change between 92 like pairs was off by 14 kJ/mol (81% of its mean size), with the right sign in 40 of the 53 changes of 10 kJ/mol or more.", "On 29, the kelvins at which a measured pressure is reached were off by 8%, 12%, 8% and 12%, in that order of methods, and the pressures by a mean 1.0, 1.6, 1.0 and 1.7 powers of ten. For the 16 metal-organics, hypothetical packings included, log10 of the calculated pressure over the measured one averaged +1.2, +1.9, +0.1 and +2.4, and 9 M(acac)3's entropies of sublimation were 12 to 20% too high, which r²SCAN+rVV10's high enthalpies offset.", "Hypothetical packings were off by 24% in 25 enthalpies and 15% in 6 temperatures, in rev-vdW-DF2. The worst temperature, ZrBr4's, was off by -44%.", "A second DFT program, our DFT code, repeated 44 early crystals' static energies on the same structures. It differed by a mean 1.5% in r²SCAN+rVV10, but was always lower in rev-vdW-DF2: by 4 to 7% for compounds with carbon, and by up to 18% for halides.", "In small crystals, 680 eV (six tested) or finer grids (five) moved the static energies by 0.6% at most. Another 3 Å on the least vacuum and the mesh's least repeat (eleven) moved them by up to 0.3%, or 2% in SbI3. A larger cell for the vibrations moved six crystals' entropies by up to 1.6%, and their lowest optical modes by up to 7%, but in 39 whose first cell had forces of over 0.04 eV/Å it moved the entropy by up to 6%, and in 17 of those a low mode by 10 to 58%. ", "For a random 30 early molecules of over 35 atoms, a longer search of the gas's shapes, from another seed, gained at most 0.6 kJ/mol (0.3% of the static energy). "], "spin": {"net_unpaired_electrons": "0", "about": "No other spin of the crystal's own molecule was calculated."}, "sublimation": [{"change": "Al(acac)3, crystal → Al(acac)3, gas", "static_energy_kJ_per_mol": {"rev-vdW-DF2": 140.7, "r²SCAN-D4": 131.7, "r²SCAN+rVV10": 147.7, "PBE0-D4": 126.5, "range": "21.2 kJ/mol, 16% of their mean size"}, "enthalpy_at_298_K_kJ_per_mol": {"rev-vdW-DF2": 135.9, "r²SCAN-D4": 126.9, "r²SCAN+rVV10": 142.9, "PBE0-D4": 121.6, "range": "21.3 kJ/mol, 16% of their mean size"}, "entropy_at_298_K_and_1_bar_J_per_mol_K": 283, "zero_point_change_kJ_per_mol": -6.2}], "vapour_pressure_over_the_crystal": {"°C": [25, 75, 125, 175], "K_at_which_it_is_133_Pa_(1_Torr)": {"rev-vdW-DF2": 403, "r²SCAN-D4": 376, "r²SCAN+rVV10": 424, "PBE0-D4": 361, "range": "63 K, 16% of their mean size"}}, "parts_of_the_first_static_energy_kJ_per_mol": {"parting_the_rigid_molecules_in_rev-vdW-DF2": 149.4, "their_relaxing_in_the_gas_in_rev-vdW-DF2": -8.6, "the_D4_term_of_r²SCAN-D4": 79.8, "the_D4_term_of_PBE0-D4": 135.9}, "in_rev-vdW-DF2": {"mean_bonds_Å": {"measured": {"Al–O": 1.881}, "relaxed_crystal": {"Al–O": 1.897}, "gas": {"Al–O": 1.895}}, "crystal": {"density_g_per_cm3": 1.357, "short_contacts_between_molecules_Å": {"O···H": 2.33, "H···H": 2.15, "C···C": 3.35, "Al···C": 4.32}, "lowest_optical_modes_at_Γ_cm-1": "6 14 19 24 25 30 31 39 41 44 45 47", "space_group": "P2_1/c", "hall_symbol": "-P 2ybc", "cell_Å_and_degrees": [13.604, 7.391, 16.001, 90.0, 99.215, 90.0], "fractional_sites": "Al 0.2389 0.7748 0.9688; O 0.2596 0.0091 0.0172; O 0.3679 0.6995 0.0212; O 0.2956 0.8511 0.8735; O 0.2152 0.5386 0.9230; O 0.1131 0.8523 0.9130; O 0.1847 0.6958 0.0642; C 0.4287 0.9800 0.0813; C 0.2738 0.5797 0.7924; C 0.0130 0.7384 0.0103; C 0.3392 0.0759 0.0613; C 0.4392 0.7971 0.0603; C 0.3057 0.7598 0.8069; C 0.2317 0.4765 0.8512; C 0.0272 0.8246 0.9349; C 0.0920 0.6806 0.0717; C 0.3308 0.2660 0.0924; C 0.5371 0.7036 0.0869; C 0.3568 0.8533 0.7423; C 0.2034 0.2822 0.8335; C 0.9389 0.8862 0.8729; C 0.0723 0.6018 0.1541; H 0.4938 0.0504 0.1148; H 0.2855 0.5166 0.7331; H 0.9369 0.7201 0.0226; H 0.2956 0.3549 0.0408; H 0.4034 0.3221 0.1206; H 0.2812 0.2667 0.1407; H 0.5319 0.6137 0.1412; H 0.5975 0.8012 0.1056; H 0.5551 0.6158 0.0358; H 0.3724 0.9949 0.7606; H 0.3107 0.8467 0.6790; H 0.4275 0.7837 0.7378; H 0.2271 0.1983 0.8900; H 0.2349 0.2272 0.7798; H 0.1216 0.2700 0.8193; H 0.9597 0.0035 0.8373; H 0.8747 0.9187 0.9041; H 0.9173 0.7768 0.8268; H 0.1298 0.5008 0.1767; H 0.9979 0.5405 0.1480; H 0.0787 0.7087 0.2031"}, "gas": {"Al(acac)3": {"search": "The learned potential OrbMol-v2 relaxed 16 shaken starts, with any groups turned, and no other isomer tried. DFT relaxed the shape that it has in the crystal's start, and the potential's lowest. They ended within 0.3 kJ/mol.", "ligand_atoms_at_bonding_distance": "Al has 6 O", "dipole_D": 0.03, "symmetry_within_0.3_Å": {"symmetry_number": 6, "is_chiral": true}, "lowest_modes_cm-1": "13 14 20 50 50 50 81 81 82 92 93 94", "structure_Å": "Al -0.001 0.006 0.004; O -0.893 -1.037 1.311; O -0.928 -0.871 -1.397; O 1.363 -1.308 -0.073; O 0.886 1.071 -1.288; O 0.953 0.879 1.388; O -1.387 1.295 0.079; C -2.236 -2.381 -0.114; C 2.773 -0.311 -1.702; C -0.535 2.681 1.808; C -1.766 -1.963 1.142; C -1.793 -1.816 -1.321; C 2.420 -1.327 -0.799; C 1.990 0.838 -1.900; C 0.639 1.944 2.032; C -1.490 2.320 0.844; C -2.282 -2.606 2.400; C -2.333 -2.310 -2.635; C 3.300 -2.537 -0.633; C 2.424 1.894 -2.881; C 1.625 2.382 3.080; C -2.729 3.152 0.652; H -2.977 -3.178 -0.153; H 3.694 -0.418 -2.273; H -0.712 3.572 2.409; H -3.036 -3.378 2.200; H -2.713 -1.831 3.052; H -1.437 -3.052 2.948; H -1.498 -2.663 -3.259; H -2.799 -1.469 -3.172; H -3.066 -3.117 -2.513; H 3.613 -2.612 0.419; H 4.187 -2.504 -1.278; H 2.715 -3.442 -0.859; H 3.380 1.654 -3.363; H 2.508 2.860 -2.359; H 1.644 2.012 -3.649; H 1.743 1.577 3.822; H 1.317 3.305 3.589; H 2.610 2.532 2.611; H -3.617 2.516 0.793; H -2.759 3.517 -0.386; H -2.775 4.004 1.341"}}}, "doubts": ["Some of these results are doubtful; see the notes after them."], "notes_on_the_results": {"doubts": ["Free Al(acac)3 has 2 modes under 15 cm⁻¹ in size. Unless it's only a group's turning, such a mode swings too far in the harmonic model, and each may overstate the pressure two to four times."]}, "run_times": ["r²SCAN single point on a molecule, to choose its spin, in VASP (43 atoms): 87 s on 16 vCPUs (AMD EPYC).", "rev-vdW-DF2 relaxation of a crystal and its cell in VASP (172 atoms): 2,208 s on 16 vCPUs (AMD EPYC).", "rev-vdW-DF2 force constants of a crystal by finite differences in VASP, 26 runs (344 atoms): 1,716 to 3,645 s each on 32 vCPUs (AMD EPYC, Intel Xeon).", "phonons and free energies from the force constants, in Phonopy (172 atoms): 9 s on 4 vCPUs (Intel Xeon).", "single points on a crystal, up to r²SCAN+rVV10, in VASP (172 atoms): 568 s on 16 vCPUs (AMD EPYC).", "single points on a crystal, up to PBE0, in VASP (172 atoms): 2,445 s on 16 vCPUs (Intel Xeon).", "rev-vdW-DF2 single point on a molecule in its crystal's shape, in VASP (43 atoms): 124 s on 16 vCPUs (AMD EPYC).", "a search of a molecule's shapes, with the learned potential OrbMol-v2 (43 atoms): 73 s on 8 vCPUs (AMD EPYC).", "rev-vdW-DF2 relaxation of a molecule in VASP, 2 runs (43 atoms): 987 to 998 s each on 16 vCPUs (AMD EPYC, Intel Xeon).", "rev-vdW-DF2 force constants of a molecule by finite differences in VASP, 4 runs (43 atoms): 1,374 to 2,038 s each on 16 vCPUs (AMD EPYC, Intel Xeon).", "single points on a molecule, up to r²SCAN+rVV10, in VASP (43 atoms): 326 s on 16 vCPUs (AMD EPYC).", "single points on a molecule, up to PBE0, in VASP (43 atoms): 249 s on 16 vCPUs (AMD EPYC)."]}